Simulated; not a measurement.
{"formula": "Mg3O(OH)4", "space_group": "P-3m1", "property": "orbital make-up of the electronic states", "method": {"name": "r²SCAN+rVV10, with Löwdin's projections of the states", "program": "our DFT code", "known_error": "In our tests on 61 crystals, our DFT code and VASP agreed within 0.05 eV on a centre and 1 point on a share nine times in ten, but another choice of orbitals often changes a share by 10 to 60% of itself, and typically moves a centre by 0.1 eV, or by 0.3 for an early metal's d and 0.7 for a metal's p."}, "notes": ["Our DFT code projects the states on free atoms' orbitals, made orthogonal by Löwdin's method, and our own script averages over energy, so counts and shares are approximate.", "A shell's centre is the mean energy of the middle 80% of its filled states, over all its element's atoms, and its marks are the means around their 10% and 90% points. Its count includes its share of the bonds, so a formally empty shell has one too.", "What a shell has below the lowest energy that is counted, as in the 2s bands of N, O and F, is left out, so its count can be short.", "Energies are from the valence-band top, and states are counted down to −12 eV. A shell may have gaps between its marks, so its centre is a mean and needn't be a level. Weight in a distant band can pull a mark far out, and the centre too.", "The shares of the highest filled and the lowest empty state are means over any states that are degenerate with them. Those within 0.3 eV can differ, since a flatter band nearby can outweigh that state.", "The remaining notes are on the crystal's structure and ground state.", "The gap in r²SCAN+rVV10 is typically 20 to 30% too narrow, by our tests."], "caution": "Some of these results are doubtful; see the notes after them.", "structure": {"cell": {"a": 3.078, "c": 11.932}, "sites": [["Mg", "1a", 0, 0, 0], ["Mg", "2d", "1/3", "2/3", 0.3988], ["O", "1b", 0, 0, 0.5], ["O", "2d", "1/3", "2/3", 0.0878], ["O", "2d", "1/3", "2/3", 0.6889], ["H", "2d", "1/3", "2/3", 0.1681], ["H", "2d", "1/3", "2/3", 0.7693]], "relaxed_in": "r²SCAN+rVV10", "starting_structure": "a calculated one from the Materials Project"}, "values": {"filled_shells": {"O 2p": {"electrons_per_atom": 5.3, "centre_eV": -2.47, "lower_mark_eV": -6.0, "upper_mark_eV": -0.7}, "H 1s": {"electrons_per_atom": 0.3, "centre_eV": -5.86, "lower_mark_eV": -6.8, "upper_mark_eV": -3.9}}, "shares_within_0.3_eV_of_the_valence_band_top_percent": {"O 2p": 98, "the rest": 2}, "shares_within_0.3_eV_of_the_conduction_band_bottom_percent": {"H 1s": 30, "O 2p": 7, "the rest": 63}, "shares_of_the_highest_filled_state_percent": {"O 2p": 99, "the rest": 1}, "shares_of_the_lowest_empty_state_percent": {"H 1s": 29, "O 2p": 5, "the rest": 66}}, "ground_state": {"method": "r²SCAN+rVV10", "program": "our DFT code", "energy_above_hull_meV_per_atom": 17, "magnetic_order": "none"}, "notes_on_the_results": {"notes": ["The rest of the states lies in shells that aren't named, such as most elements' outer s, or in no orbital, as between the atoms. At the conduction-band bottom it is so large that the named shells are a poor description. Most metals' empty p shells aren't projected on, so their neighbours' counts and shares take in part of that weight."]}, "run_times": {"this_property": ["Our DFT code, r²SCAN+rVV10 single point with density of states (12 atoms, 300 k-points, 2,205-point k-mesh for the density of states): 6 s on 16 vCPUs (AMD EPYC)."]}}